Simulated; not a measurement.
{"formula": "LiLaZn2Ge2", "space_group": "P-3m1", "property": "electric field gradients and quadrupole couplings", "method": {"name": "r²SCAN", "program": "dft", "known_error": "In our tests on 74 crystals, 83 quadrupole couplings of various elements lay typically 10% from the measured ones, and within 25% four times in five, though small ones can be far off."}, "notes": ["The gradients are for atoms at rest. Vzz is the tensor's principal value of largest size. A coupling is the size of eQVzz/h, for the isotope's tabulated quadrupole moment Q (Stone, IAEA, INDC(NDS)-0833, 2021)."], "caution": "Some of these results are doubtful; see the notes after them.", "structure": {"cell": {"a": 4.282, "c": 7.187}, "sites": [["Li", "1a", 0, 0, 0], ["La", "1b", 0, 0, 0.5], ["Zn", "2d", "1/3", "2/3", 0.1622], ["Ge", "2d", "1/3", "2/3", 0.7666]], "relaxed_in": "r²SCAN", "starting_structure": "a guess, made by putting other elements into another crystal's structure, and relaxing or resizing it with learned potentials"}, "values": {"sites": {"Li": {"Vzz_1e21_V_per_m2": 0.0}, "La": {"Vzz_1e21_V_per_m2": 1.55, "asymmetry": 0.0, "Vzz_axis": "along c", "isotope": "139La", "quadrupole_coupling_size_MHz": 7.7, "highest_NQR_line_MHz": 1.65}, "Zn": {"Vzz_1e21_V_per_m2": 4.0, "asymmetry": 0.0, "isotope": "67Zn", "quadrupole_coupling_size_MHz": 11.8, "highest_NQR_line_MHz": 3.54}, "Ge": {"Vzz_1e21_V_per_m2": 1.45, "asymmetry": 0.0, "isotope": "73Ge", "quadrupole_coupling_size_MHz": 6.85, "highest_NQR_line_MHz": 1.14}}}, "ground_state": {"method": "r²SCAN", "program": "dft", "energy_above_hull_meV_per_atom": 0, "magnetic_order": "none"}, "notes_on_the_results": {"notes": ["At Li, Vzz is under 0.005 in size, and is counted as zero.", "At Zn and Ge, a coarser mesh of k-points may change the gradient by up to a quarter, or by 0.04 × 10²¹ V/m² where it is small."]}, "run_times": {"this_property": ["r²SCAN single point with electric field gradients (6 atoms, 4,356 k-points): 14 s on 16 vCPUs (Intel Xeon).", "r²SCAN single point with electric field gradients (6 atoms, 2,025 k-points): 46 s on 4 vCPUs (Intel Xeon).", "Together these used 6.8 vCPU-minutes."]}}